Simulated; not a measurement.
{"formula": "MnIn2SnCl6", "space_group": "R-3", "property": "magnetic ground state among collinear orders", "method": {"name": "r²SCAN+U+rVV10 (U = 1.7 eV on Mn)", "program": "dft", "known_error": "On oxides and halides with a U in our tests, it told rightly whether a magnet has a net moment or is an antiferromagnet in 158 of 184, missed measured ordered moments by 0.3 μB on average, and gave an order to 10 of 11 that really have none. Its competing phases and elements may have used any of our builds. Put on one zero, their energies agreed within 0.13 meV per atom in nine of ten, but about one magnetic run in fifty ended in another state."}, "notes": ["The moments are spins alone, and a site's is that within a sphere whose radius is about 0.4 of its atom's shortest bond.", "The values with spin–orbit coupling rest on a further run, with no atom moved and the spins started along c. All the others leave it out.", "In our tests on five chlorides and bromides, the gap in r²SCAN with a U was up to 1.5 eV too narrow."], "caution": "Some of these results are doubtful; see the notes after them.", "structure": {"cell": {"a": 7.529, "c": 17.043}, "sites": [["Mn", "3a", 0, 0, 0], ["In", "6c", 0, 0, 0.2334], ["Sn", "3b", 0, 0, 0.5], ["Cl", "18f", 0.0319, 0.4383, 0.7526]], "relaxed_in": "r²SCAN+U+rVV10 (U = 1.7 eV on Mn)", "starting_structure": "a calculated one from the Alexandria database"}, "values": {"magnetic_order": "antiferromagnetic", "kind_of_order_is_decided_in_this_method": true, "net_moment_μB_per_formula_unit": 0.0, "site_moments_μB": {"Mn": [4.46, -4.46]}, "with_spin_orbit": {"sizes_of_spin_moments_μB": {"Mn": 4.46}}, "without_it_on_the_same_k_points": {"sizes_of_spin_moments_μB": {"Mn": 4.46}}, "list_of_orders": [{"order": "the ground state's order (spins opposed in 1/3 of the Mn–Mn pairs at 7.15 Å)", "energy_meV_per_magnetic_atom": -8.5}, {"order": "spins opposed in all of the Mn–Mn pairs at 7.15 Å", "energy_meV_per_magnetic_atom": -8.0}, {"order": "spins opposed in 2/3 of the Mn–Mn pairs at 7.15 Å", "energy_meV_per_magnetic_atom": -1.0}, {"order": "parallel spins", "energy_meV_per_magnetic_atom": 0}]}, "ground_state": {"method": "r²SCAN+U+rVV10", "program": "dft", "energy_above_hull_meV_per_atom": 65}, "notes_on_the_results": {"notes": ["By their coarse meshes of k-points, the list's energies can be several meV off.", "Spins are opposed in 1/3 of the Mn–Mn pairs at 7.15 Å and in 2/3 at 7.53 Å. The spins form alternating (101) layers, 6.1 Å apart. With its spins parallel, the net moment is 5.00 μB per formula unit, which counts the spin outside the spheres too.", "This is the lowest state found from four collinear starts. The list's distances and energies, per Mn, are from rougher runs with fewer k-points, on the structure relaxed from parallel spins. With the full k-points, and relaxed only where that promised a gain, this state lies 3.8 meV per Mn below parallel spins. Relaxing this order promised next to no gain, so its structure is the one to which the parallel start relaxed."]}}